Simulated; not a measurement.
{"material": "amorphous SiO₂/largely crystalline HfO₂ with an oxide layer of 50% Eu and 50% Lu, at 10.9×10¹⁴ cations/cm²", "family": "thinner and thicker dipole layers between amorphous silica and largely crystalline hafnia", "design": {"dopant": "Eu", "codopant": "Lu", "share": 50, "cations": 12}, "added_cations_1e14_per_cm2": {"Eu": 5.44, "Lu": 5.44}, "method": "Learned potentials made this structure. NEP89 quenched the two films, and PET-MAD relaxed them, and then, with every mass set to 25 u, melted the middle of the stack at 5000 K, held it at 3200 K for 4.5 ps, cooled it to 1400 K in 9 ps and then to 100 K, and relaxed it. r²SCAN in VASP at 420 eV (PAW, Γ point, dipole correction) then relaxed it for up to 12 steps, towards 0.12 eV/Å. Atoms tagged 0 stayed where the potentials put them, and those tagged 2 moved as one body. A threshold shift is the vacuum step of a blank, which is the same stack with a layer of HfO₂, less this stack's. The learned potential is poor for open 4f shells, so it melted Y in place of Eu, and only the DFT relaxation tells the two apart. There Eu is trivalent, with its 4f electrons held in the core, so their levels are left out of the gap. Our DFT code has no PAW file of Eu, Gd or Yb with 4f in the core, so VASP calculated these cells. The undoped ones are our DFT code's. The blank's layer has as many cations as this one. What HSE06 adds to the blank is taken from a blank with eight. No cell was tested for whether bonds still join the silica to the hafnia.", "check_against_measurements": "At this dose the method failed its check. With La, Al and Y, mean shifts from the blank were 0.37 V off, where predicting no shift gives 0.29, though the three came out in the measured order. From the stack with no layer, which wasn't the check's zero, they were 0.20 V off. The measured values were interpolated or scaled from other doses, and the other elements and quantities are unchecked at this one. No measured shift was compared for Eu. No measured shift was compared for Lu.", "limits": "There is no silicon channel, gate metal or fixed charge, and the layer was put at the interface by hand. The potentials have no explicit long-range electrostatics. PET-MAD's energies favour large dipoles more than r²SCAN's do, so it probably exaggerates differences between layers. The slab's free faces can set its gap. The melt's height is fixed by an assumed volume for each oxide, which the added thickness mostly repeats.", "note": "This is one small glass. Its step scatters from glass to glass by 0.6 to 1.2 V, depending on the layer, so only the mean of many is a prediction. A state's shares are of its weight inside VASP's PAW spheres, and another division would give other shares.", "zero_of_the_shifts": "The blank only adds HfO₂ to HfO₂, which should shift nothing, yet its vacuum step lies 0.41 ± 0.05 V from that of the stack with no layer, for an unknown cause. So the zero of these shifts is unsure by about that much, and those from the blank were mostly more negative than the measured ones.", "threshold_shift_of_all_cells_V": {"mean": -0.545, "standard_error": 0.083, "cells": 128, "mean_from_the_stack_with_no_layer": -0.135}, "r2SCAN": {"vacuum_step_hafnia_less_silica_eV": -1.094, "slab_gap_eV": 4.256, "highest_filled_state_shares": {"Si": 0.0, "O": 0.8, "Hf": 0.04, "Lu": 0.02, "Eu": 0.14}, "lowest_empty_state_shares": {"Si": 0.0, "O": 0.14, "Hf": 0.85, "Lu": 0.0, "Eu": 0.0}, "threshold_shift_V": -0.57, "largest_force_left_eV_per_angstrom": 0.174, "dopants": {"Eu": {"effective_coordination_number": 6.27, "oxygen_bond_angstrom": 2.331, "share_of_its_oxygens_on_Si": 0.34, "share_of_its_oxygens_on_Hf": 0.62}, "Lu": {"effective_coordination_number": 5.25, "oxygen_bond_angstrom": 2.195, "share_of_its_oxygens_on_Si": 0.31, "share_of_its_oxygens_on_Hf": 0.58}}, "Si_O_Si_bridges": 44, "oxygens_on_one_Si": 9, "O_O_bonds": 0}, "structure_from_the_learned_potentials": {"cell_angstrom": [10.5, 10.5, 30.0], "elements": "Si O O Si O O O O O O O O O O Si O O O O Si O Si O Si O O O Si O O Si O Si Si O O O O O Si O O Si Si Si Si Si O O O O O O Si Si O O O Si Si Si Si O O O O O O Si Si O O O O O Hf O O Hf Hf O O O Hf Hf O Hf O Hf O O Hf O O O O O O O O O O Hf Hf O Hf O Hf Hf Hf O O Hf O O O O O O O O Hf O O O O O O Hf O O Hf O Hf Hf O Hf O Hf Hf Hf O O O Lu Eu O Eu Eu Eu Lu O O O O Eu Lu O O O O O O Lu O O Lu O O O Eu O O Lu", "tags": "011000001100101101111111010100100110011011101011111001101100001100000110122221121212221222111222221221211121111121112211121121211222111122212122111111111111111111111111111111", "positions_angstrom": [[5.218, 5.362, 7.924], [1.359, 6.052, 11.662], [8.061, 4.597, 9.845], [4.324, 3.213, 6.036], [1.137, 1.319, 5.851], [6.629, 0.207, 6.054], [0.399, 10.289, 8.005], [4.559, 6.758, 7.365], [2.073, 5.08, 9.482], [4.446, 4.297, 13.975], [2.836, 3.386, 5.394], [2.194, 7.564, 6.581], [0.756, 8.408, 10.064], [7.838, 1.337, 8.171], [1.464, 3.593, 9.145], [9.89, 6.29, 9.913], [4.456, 1.588, 6.164], [8.893, 9.499, 9.302], [4.769, 7.192, 11.856], [1.828, 9.601, 14.156], [5.418, 5.663, 9.494], [4.392, 9.85, 9.377], [3.582, 0.285, 10.455], [7.899, 1.39, 11.686], [0.028, 6.51, 5.433], [9.2, 1.29, 10.644], [10.154, 7.907, 7.586], [0.29, 7.119, 10.961], [5.563, 3.87, 5.159], [4.366, 4.037, 7.458], [3.247, 3.219, 13.575], [4.326, 9.26, 6.213], [7.028, 4.199, 5.861], [9.445, 4.974, 9.072], [6.939, 8.513, 12.603], [3.38, 8.829, 8.577], [7.637, 2.713, 6.069], [5.447, 8.958, 10.23], [8.04, 0.802, 13.18], [1.472, 2.885, 6.13], [3.861, 4.879, 11.392], [4.666, 9.851, 12.624], [5.111, 5.79, 11.067], [0.607, 7.782, 6.263], [2.264, 4.619, 11.171], [0.201, 0.11, 6.384], [5.561, 8.669, 11.824], [7.318, 2.885, 11.699], [3.742, 1.928, 12.673], [8.856, 4.86, 12.566], [5.446, 0.983, 15.281], [1.792, 2.91, 7.722], [9.182, 0.542, 6.073], [7.803, 4.389, 11.432], [8.256, 0.487, 9.523], [9.522, 5.233, 7.482], [7.0, 0.486, 10.618], [1.972, 3.035, 10.601], [10.381, 8.952, 8.818], [7.81, 1.194, 6.569], [5.103, 0.162, 6.606], [3.623, 8.076, 7.152], [10.35, 3.665, 9.271], [2.77, 8.274, 14.074], [5.194, 0.178, 8.213], [0.514, 9.245, 5.549], [6.644, 5.122, 7.156], [0.252, 3.848, 5.657], [9.777, 5.136, 5.895], [3.479, 0.431, 12.078], [2.634, 10.398, 15.352], [8.309, 4.967, 5.174], [7.009, 2.474, 17.092], [5.398, 8.356, 23.016], [5.399, 5.637, 22.832], [1.901, 6.892, 24.413], [1.9, 5.638, 22.832], [0.296, 1.55, 17.318], [5.447, 5.884, 20.712], [5.396, 1.636, 24.405], [7.214, 10.018, 21.083], [3.646, 0.343, 24.77], [3.657, 9.684, 21.171], [7.147, 9.474, 23.302], [0.148, 4.229, 23.319], [1.895, 3.111, 23.023], [1.823, 5.666, 17.182], [7.145, 2.783, 24.839], [8.895, 1.636, 24.407], [8.898, 3.114, 23.026], [6.787, 5.32, 16.423], [3.891, 3.233, 19.478], [8.522, 2.126, 19.626], [7.147, 8.038, 24.835], [1.891, 0.388, 22.818], [8.902, 5.642, 22.838], [8.895, 0.389, 22.819], [1.9, 8.358, 23.015], [0.061, 4.861, 17.257], [0.146, 2.783, 24.841], [5.396, 0.385, 22.817], [5.501, 7.132, 19.026], [3.648, 4.226, 23.312], [1.857, 0.38, 20.713], [0.069, 4.39, 21.013], [7.271, 1.529, 15.191], [3.649, 8.04, 24.834], [1.907, 5.716, 20.658], [7.11, 3.324, 18.9], [8.876, 5.777, 20.708], [5.519, 9.766, 19.161], [5.386, 4.572, 18.992], [5.399, 6.89, 24.414], [2.084, 10.399, 12.726], [4.178, 8.364, 16.96], [5.756, 2.188, 19.912], [7.145, 0.342, 24.774], [3.651, 5.595, 24.786], [3.686, 4.397, 21.183], [8.921, 9.851, 18.982], [0.385, 1.638, 20.363], [3.649, 9.474, 23.298], [7.132, 4.521, 21.135], [3.417, 1.617, 20.529], [7.149, 5.595, 24.792], [0.256, 6.851, 20.899], [8.899, 8.361, 23.024], [3.839, 5.456, 16.52], [9.082, 0.534, 20.645], [5.398, 3.11, 23.02], [0.156, 5.595, 24.795], [1.895, 1.636, 24.406], [7.093, 7.13, 20.956], [5.287, 0.444, 20.714], [5.528, 6.81, 16.973], [3.601, 6.872, 20.78], [0.15, 9.476, 23.3], [0.143, 0.341, 24.775], [8.901, 6.893, 24.42], [7.176, 8.462, 19.343], [7.148, 4.228, 23.317], [0.128, 9.697, 21.183], [3.646, 2.784, 24.835], [0.153, 8.039, 24.834], [10.498, 5.867, 13.624], [4.626, 9.399, 15.133], [10.084, 7.622, 12.337], [3.658, 8.464, 19.158], [7.054, 5.516, 14.184], [8.778, 9.025, 13.701], [8.888, 6.43, 17.08], [2.772, 2.798, 15.063], [8.861, 6.707, 14.763], [10.317, 8.061, 17.144], [1.888, 9.856, 18.999], [5.067, 3.489, 16.067], [3.46, 6.255, 14.328], [2.057, 4.122, 12.866], [8.248, 10.258, 15.574], [6.964, 3.37, 14.557], [6.476, 5.307, 11.84], [8.631, 4.664, 18.931], [3.811, 2.463, 17.628], [2.254, 1.518, 16.602], [0.274, 9.581, 14.573], [2.096, 4.287, 18.982], [10.407, 3.256, 18.945], [1.513, 6.006, 15.181], [7.2, 7.946, 17.308], [5.393, 7.145, 14.864], [0.208, 8.308, 19.315], [8.822, 7.162, 19.189], [1.932, 6.908, 18.752], [9.844, 10.107, 16.859]]}, "structure_after_r2SCAN": {"cell_angstrom": [10.5, 10.5, 30.0], "elements": "Si O O Si O O O O O O O O O O Si O O O O Si O Si O Si O O O Si O O Si O Si Si O O O O O Si O O Si Si Si Si Si O O O O O O Si Si O O O Si Si Si Si O O O O O O Si Si O O O O O Hf O O Hf Hf O O O Hf Hf O Hf O Hf O O Hf O O O O O O O O O O Hf Hf O Hf O Hf Hf Hf O O Hf O O O O O O O O Hf O O O O O O Hf O O Hf O Hf Hf O Hf O Hf Hf Hf O O O Lu Eu O Eu Eu Eu Lu O O O O Eu Lu O O O O O O Lu O O Lu O O O Eu O O Lu", "tags": "011000001100101101111111010100100110011011101011111001101100001100000110122221121212221222111222221221211121111121112211121121211222111122212122111111111111111111111111111111", "positions_angstrom": [[5.218, 5.362, 7.924], [1.384, 5.977, 11.623], [8.035, 4.526, 9.756], [4.324, 3.213, 6.036], [1.137, 1.319, 5.851], [6.629, 0.207, 6.054], [0.399, 10.289, 8.005], [4.559, 6.758, 7.365], [2.106, 5.022, 9.469], [4.427, 4.035, 13.935], [2.836, 3.386, 5.394], [2.194, 7.564, 6.581], [0.756, 8.368, 10.046], [7.838, 1.337, 8.171], [1.458, 3.554, 9.145], [9.902, 6.225, 9.891], [4.456, 1.588, 6.164], [8.887, 9.469, 9.287], [4.755, 7.118, 11.775], [1.858, 9.369, 14.076], [5.412, 5.635, 9.481], [4.391, 9.842, 9.359], [3.539, 0.248, 10.413], [7.925, 1.31, 11.672], [0.028, 6.51, 5.433], [9.213, 1.258, 10.61], [10.154, 7.907, 7.586], [0.324, 7.048, 10.919], [5.563, 3.87, 5.159], [4.366, 4.037, 7.458], [3.154, 3.057, 13.568], [4.326, 9.26, 6.213], [7.028, 4.199, 5.861], [9.437, 4.924, 9.048], [6.839, 8.473, 12.62], [3.38, 8.829, 8.577], [7.637, 2.713, 6.069], [5.449, 8.926, 10.182], [8.128, 0.69, 13.139], [1.472, 2.885, 6.13], [3.875, 4.788, 11.401], [4.574, 9.739, 12.55], [5.112, 5.71, 11.043], [0.607, 7.782, 6.263], [2.278, 4.551, 11.156], [0.201, 0.11, 6.384], [5.507, 8.599, 11.764], [7.294, 2.788, 11.644], [3.588, 1.767, 12.664], [8.918, 4.721, 12.413], [5.517, 0.829, 15.16], [1.792, 2.91, 7.722], [9.182, 0.542, 6.073], [7.804, 4.273, 11.335], [8.257, 0.461, 9.502], [9.522, 5.233, 7.482], [7.018, 0.41, 10.606], [1.951, 2.974, 10.591], [10.381, 8.952, 8.818], [7.81, 1.194, 6.569], [5.103, 0.162, 6.606], [3.623, 8.076, 7.152], [10.344, 3.618, 9.246], [2.749, 8.017, 13.965], [5.194, 0.178, 8.213], [0.514, 9.245, 5.549], [6.644, 5.122, 7.156], [0.252, 3.848, 5.657], [9.777, 5.136, 5.895], [3.369, 0.293, 12.029], [2.756, 10.209, 15.17], [8.309, 4.967, 5.174], [7.07, 2.195, 17.025], [5.397, 7.947, 22.78], [5.398, 5.228, 22.595], [1.9, 6.482, 24.177], [1.899, 5.229, 22.595], [0.248, 1.244, 17.182], [5.431, 5.509, 20.496], [5.395, 1.227, 24.169], [7.21, 9.607, 20.877], [3.645, -0.066, 24.533], [3.645, 9.294, 20.952], [7.146, 9.065, 23.066], [0.147, 3.82, 23.083], [1.894, 2.702, 22.787], [1.82, 5.215, 17.0], [7.144, 2.374, 24.603], [8.894, 1.227, 24.171], [8.897, 2.705, 22.79], [6.824, 5.053, 16.338], [3.901, 2.824, 19.31], [8.524, 1.772, 19.518], [7.146, 7.629, 24.599], [1.89, -0.022, 22.582], [8.901, 5.233, 22.602], [8.894, -0.02, 22.582], [1.899, 7.949, 22.779], [0.021, 4.5, 17.062], [0.145, 2.374, 24.604], [5.395, -0.024, 22.581], [5.518, 6.758, 18.838], [3.647, 3.817, 23.076], [1.847, 0.024, 20.496], [0.087, 3.978, 20.817], [7.356, 1.322, 15.144], [3.648, 7.63, 24.598], [1.89, 5.279, 20.445], [7.127, 2.995, 18.858], [8.878, 5.416, 20.507], [5.532, 9.412, 18.947], [5.36, 4.174, 18.794], [5.398, 6.481, 24.178], [1.994, 10.166, 12.623], [4.203, 8.08, 16.766], [5.742, 1.812, 19.766], [7.144, -0.068, 24.538], [3.65, 5.185, 24.55], [3.659, 3.99, 20.972], [8.904, 9.5, 18.798], [0.377, 1.25, 20.145], [3.648, 9.065, 23.062], [7.118, 4.113, 20.904], [3.425, 1.213, 20.343], [7.148, 5.186, 24.556], [0.245, 6.423, 20.702], [8.898, 7.952, 22.788], [3.847, 5.205, 16.4], [9.086, 0.153, 20.453], [5.397, 2.701, 22.784], [0.155, 5.186, 24.559], [1.894, 1.227, 24.17], [7.084, 6.725, 20.761], [5.277, 0.053, 20.506], [5.536, 6.534, 16.795], [3.588, 6.441, 20.561], [0.149, 9.067, 23.064], [0.142, -0.068, 24.539], [8.9, 6.484, 24.184], [7.168, 8.108, 19.154], [7.147, 3.819, 23.081], [0.14, 9.324, 20.977], [3.645, 2.375, 24.599], [0.152, 7.63, 24.598], [10.523, 5.702, 13.526], [4.785, 9.192, 14.989], [10.104, 7.499, 12.296], [3.625, 8.091, 18.941], [7.061, 5.273, 14.077], [8.786, 8.834, 13.634], [8.876, 6.087, 16.914], [2.589, 2.658, 15.031], [8.892, 6.455, 14.657], [10.25, 7.734, 16.938], [1.86, 9.556, 18.747], [5.122, 3.208, 16.031], [3.452, 6.028, 14.245], [2.042, 4.054, 12.842], [8.236, 10.0, 15.508], [7.07, 3.128, 14.484], [6.489, 5.207, 11.761], [8.663, 4.304, 18.78], [3.797, 2.03, 17.482], [2.197, 1.222, 16.453], [0.33, 9.405, 14.59], [2.078, 3.846, 18.776], [10.382, 2.875, 18.771], [1.519, 5.742, 15.074], [7.193, 7.664, 17.124], [5.408, 6.844, 14.714], [0.216, 7.927, 19.111], [8.787, 6.797, 18.998], [1.913, 6.466, 18.542], [9.852, 9.782, 16.735]]}, "run_times": ["melt and quench of 2 cells with the learned potential PET-MAD, 64 runs (174 atoms): 2,977 to 5,186 s each on 4 vCPUs (AMD EPYC, Intel Xeon).", "r²SCAN relaxation in VASP, 128 runs (174 atoms): 2,202 to 7,858 s each on 16 vCPUs (AMD EPYC, Intel Xeon).", "HSE06 single point in VASP, 4 runs (174 atoms): 1,638 to 2,605 s each on 16 vCPUs (AMD EPYC, Intel Xeon)."]}